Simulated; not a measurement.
{"title": "Ga dissolved in RhSi", "series": ["Ga in silicides, between the sites", "Ga in silicides, on a metal's site", "Ga in silicides, on a non-metal's site", "Guests in RhSi, between the sites", "Guests in RhSi, on the Rh site", "Guests in RhSi, on the Si site"], "method": "Plane-wave PAW DFT in our DFT code, in a neutral periodic cell of the ideal crystal, of fixed size, at 0 K, with no zero-point energy or spin–orbit coupling. The learned potential PET-OMat-S 1.0 proposed starting structures, and gives none of the values. r²SCAN relaxed them with quicker settings: a 2×2×2 k-mesh, a smearing of 0.2 eV, coarser grids, larger cores for a host's late metals, and plane waves that fade out around 390 eV. r²SCAN's energies are single points at those structures, on a 6×6×5 mesh (interpolated from a coarser one) with that cutoff at 450 eV and a search for lower electronic and magnetic states, and are extrapolated from a smearing of 0.1 eV to none. PBEsol, RPBE and optB86b-vdW gave single points on the coarse mesh, with spin only where r²SCAN has moments and with those structures stretched to each one's own lattice, and take r²SCAN's correction for the mesh.", "definitions": "A solution energy is that of putting one guest atom in the crystal, and is positive where that costs energy. The guest comes from orthorhombic (α) Ga. A removed host atom goes to a reservoir at either of two limits. Each is where the host meets that pure element (face-centred cubic Rh; diamond-cubic Si) or, if that comes first, where the other element's vacancies cost nothing. Each method has its own limits, which are named as in r²SCAN. These are outer bounds, which ignore antisites, the host's other compounds and any that the guest would form. A relaxation volume is by how much the defect would swell the crystal at a fixed shape (which the bulk modulus also assumes), from the cell's pressure. The strain energy is roughly what that swelling would take off the solution energy, and hasn't been taken off. A route's highest saddle includes the making of any vacancy, and so is its activation energy in equilibrium, along its easiest direction. Routes and sites that aren't listed aren't compared, and may be lower.", "known_errors": "These solution energies haven't been checked against measurements. Interstitials' barriers in compounds haven't been checked against measurements. In compounds, activation energies were on average 51% off the measured ones, and 9 of 10 were too high. That misses our mark for the values. In tests, a final mesh 1.6 times as dense moved 9 solution energies by 0.03 eV on average (0.9% of their size, and 0.06 eV at most). Cells of twice the size moved 15 solution energies by 0.05 eV on average (1.4% of their size, and 0.19 eV at most). VASP in our DFT code's place moved 9 solution energies by 0.01 eV on average (0.3% of their size, and 0.03 eV at most).", "host": {"name": "RhSi", "structure": "MnP type", "space_group": "Pnma (62)", "r²SCAN lattice constants, Å": [5.545, 3.092, 6.376], "r²SCAN bulk modulus, GPa": 218, "supercell": "96 sites, at least 11.26 Å from their images", "formation energy, eV per atom": {"r²SCAN": -0.85, "PBEsol": -0.88, "RPBE": -0.79, "optB86b-vdW": -0.78}, "r²SCAN mean Bader charges, e": {"Rh": -0.81, "Si": 0.81}, "r²SCAN chemical potentials, in eV from the pure elements'": {"Rh-rich": {"Rh": 0.0, "Si": -1.69}, "Si-rich": {"Rh": -1.69, "Si": 0.0}}}, "sites": {"on the Rh site": {"solution energy, eV": {"against pure Rh": {"r²SCAN": 2.4, "PBEsol": 2.38, "RPBE": 2.27, "optB86b-vdW": 2.24}, "Rh-rich": {"r²SCAN": 2.4, "PBEsol": 2.38, "RPBE": 2.27, "optB86b-vdW": 2.24}, "Si-rich": {"r²SCAN": 0.7, "PBEsol": 0.61, "RPBE": 0.69, "optB86b-vdW": 0.67}}, "agreement": "r²SCAN, PBEsol, RPBE and optB86b-vdW put its value against pure Rh from 2.24 to 2.40 eV, a spread of 7% of r²SCAN's value.", "in r²SCAN": {"guest's nearest atoms' distances, Å": {"Si": [2.49, 2.58, 2.58, 2.63, 2.63, 2.74], "Rh": [2.7, 2.78, 2.79, 2.79, 3.13, 3.13]}, "guest's Bader charge, e": 0.42, "guest's Bader volume, Å³": 12.7, "guest's moment, μB": 0.0, "relaxation volume, Å³": 4.3, "those distances in the perfect crystal, Å": {"Si": [2.41, 2.41, 2.42, 2.47, 2.51, 2.51], "Rh": [2.84, 2.84, 3.01, 3.01, 3.09, 3.09]}, "guest's distance from the site, Å": 0.17, "largest move of a host atom, Å": 0.17, "strain energy of the fixed cell, eV": 0.01, "atoms around the guest (x y z from it, Å)": "Si -1.90 0.00 -1.61; Si 1.80 1.67 -0.80; Si 1.80 -1.67 -0.80; Si -1.09 1.64 1.75; Si -1.09 -1.65 1.74; Rh 2.61 0.00 0.72; Si 1.04 0.00 2.54; Rh -2.67 0.00 0.77; Rh -0.04 1.50 -2.35; Rh -0.04 -1.50 -2.35; Rh -0.02 3.12 0.17; Rh -0.02 -3.13 0.17"}}, "on the Si site": {"solution energy, eV": {"against pure Si": {"r²SCAN": 0.62, "PBEsol": 0.73, "RPBE": 0.65, "optB86b-vdW": 0.62}, "Rh-rich": {"r²SCAN": -1.07, "PBEsol": -1.04, "RPBE": -0.93, "optB86b-vdW": -0.95}, "Si-rich": {"r²SCAN": 0.62, "PBEsol": 0.73, "RPBE": 0.65, "optB86b-vdW": 0.62}}, "agreement": "r²SCAN, PBEsol, RPBE and optB86b-vdW put its value against pure Si from 0.62 to 0.73 eV, a spread of 18% of r²SCAN's value.", "in r²SCAN": {"guest's nearest atoms' distances, Å": {"Rh": [2.46, 2.5, 2.5, 2.54, 2.55, 2.56], "Si": [2.67, 2.67, 3.08, 3.08]}, "guest's Bader charge, e": 0.57, "guest's Bader volume, Å³": 11.6, "guest's moment, μB": 0.0, "relaxation volume, Å³": 2.2, "those distances in the perfect crystal, Å": {"Rh": [2.41, 2.41, 2.42, 2.47, 2.51, 2.51], "Si": [2.66, 2.66, 3.09, 3.09]}, "guest's distance from the site, Å": 0.03, "largest move of a host atom, Å": 0.08, "strain energy of the fixed cell, eV": 0.0, "atoms around the guest (x y z from it, Å)": "Rh 1.79 0.00 -1.70; Rh -1.09 1.60 1.58; Rh -1.09 -1.60 1.58; Rh -1.06 0.00 -2.31; Rh 1.73 1.62 0.95; Rh 1.73 -1.62 0.95; Si -2.07 1.53 -0.71; Si -2.07 -1.53 -0.71; Si -0.03 3.07 0.00; Si -0.03 -3.08 0.00"}}, "added, as an interstitial": {"solution energy, eV": {"r²SCAN": 2.31, "PBEsol": 2.5, "RPBE": 2.31, "optB86b-vdW": 2.36}, "agreement": "r²SCAN, PBEsol, RPBE and optB86b-vdW put it from 2.31 to 2.50 eV, a spread of 8% of r²SCAN's value.", "in r²SCAN": {"form": "The guest is on a site of Si, 0.21 Å from its centre. An atom of Si (2.3 Å from the guest) lies off the sites, 2.28 Å from an atom of Si.", "guest's nearest atoms' distances, Å": {"Si": [2.35, 2.59, 2.59], "Rh": [2.4, 2.42, 2.66, 2.66, 2.72, 2.72]}, "guest's Bader charge, e": 0.51, "guest's Bader volume, Å³": 11.5, "guest's moment, μB": 0.0, "relaxation volume, Å³": 16.9, "atoms around the guest (x y z from it, Å)": "Si -0.48 0.00 2.30; Rh 0.98 0.00 -2.19; Rh -1.89 0.01 -1.52; Si 2.00 -1.55 -0.55; Si 2.00 1.55 -0.55; Rh 0.97 -1.75 1.76; Rh 0.96 1.76 1.76; Rh -1.81 -1.64 1.19; Rh -1.81 1.65 1.19; Si -0.08 -3.15 0.16; Si -0.08 3.16 0.16; Si -0.79 -1.51 -3.04; Si -0.79 1.52 -3.04", "strain energy of the fixed cell, eV": 0.15}}}, "compared": {"Rh-rich": {"lowest of these sites": {"r²SCAN": "Si site", "PBEsol": "Si site", "RPBE": "Si site", "optB86b-vdW": "Si site"}, "each route's highest saddle over the guest on its lowest site, eV": {"as an interstitial": {"r²SCAN": 3.98, "PBEsol": 4.1, "RPBE": 3.81, "optB86b-vdW": 3.84}, "by Si vacancies": {"r²SCAN": 2.18, "PBEsol": 2.36, "RPBE": 1.97, "optB86b-vdW": 2.29}}, "lowest of these routes": {"r²SCAN": "by Si vacancies", "PBEsol": "by Si vacancies", "RPBE": "by Si vacancies", "optB86b-vdW": "by Si vacancies"}}, "Si-rich": {"lowest of these sites": {"r²SCAN": "Si site", "PBEsol": "Rh site", "RPBE": "Si site", "optB86b-vdW": "Si site"}, "each route's highest saddle over the guest on its lowest site, eV": {"as an interstitial": {"r²SCAN": 2.29, "PBEsol": 2.45, "RPBE": 2.23, "optB86b-vdW": 2.27}, "by Si vacancies": {"r²SCAN": 3.87, "PBEsol": 4.25, "RPBE": 3.55, "optB86b-vdW": 3.86}}, "lowest of these routes": {"r²SCAN": "as an interstitial", "PBEsol": "as an interstitial", "RPBE": "as an interstitial", "optB86b-vdW": "as an interstitial"}}}, "run_times": ["r²SCAN relaxation of the perfect supercell, in our DFT code (96 atoms): 36 s on 16 vCPUs (AMD EPYC).", "r²SCAN single points at the full cutoff, on the fine mesh with a search for lower electronic states, and on the coarse mesh, in our DFT code, 10 runs (96 to 97 atoms): 26 to 77 s each on one H100.", "single points in PBEsol, RPBE, optB86b-vdW, in our DFT code, 4 runs (96 to 97 atoms): 8 to 34 s each on one H100.", "relaxations of a reference crystal or molecule in each functional, in our DFT code, 8 runs (1 to 8 atoms): 6 to 183 s each on 8 vCPUs (AMD EPYC).", "a search for single sites' forms with the learned potential PET-OMat-S 1.0, which only proposes structures, 2 runs (96 atoms): 65 to 72 s each on 4 vCPUs (AMD EPYC).", "r²SCAN relaxations of one site, in our DFT code, 2 runs (96 atoms): 57 to 58 s each on 8 vCPUs (AMD EPYC 9755).", "a search for forms and paths with the learned potential PET-OMat-S 1.0, which only proposes structures (97 atoms): 985 s on 8 vCPUs (AMD EPYC).", "a stretch of the search for the lowest path, which is many r²SCAN relaxations and elastic bands, in our DFT code (97 atoms): 257 s on one H100."]}